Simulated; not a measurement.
{"formula": "NiTiO3", "space_group": "R-3", "property": "barrier to an ion's migration", "of": {"ion": "O", "charge": -2, "mechanism": "vacancy", "path": "the easiest that leads in all three directions"}, "method": {"name": "r²SCAN+U (U = 2.4 eV on Ni and 1.4 eV on Ti) in a supercell, on paths from nudged elastic bands in the learned potential PET-OMat", "program": "The DFT code, with UPET 0.3.1 and ASE 3.30 for the paths", "known_error": "For doubly charged ions in magnets we have compared only two barriers with measurements, and r²SCAN+U was within the measured range for Co in CoO, and 0.4 eV above it for Ni in NiO, where half of that came from a saddle that ended in a higher electronic state."}, "notes": ["The barrier is the least energy, above the lowest form of one isolated vacancy, at which the hops that were found join into one network in three directions. The energy to make the vacancy, its binding to other defects, and zero-point motion are left out.", "The supercell has 80 atoms and repeats every 10.1 Å, with the crystal's lattice held. The vacancy is made by removing O²⁻, against a uniform background charge, so no polaron goes with it.", "The potential's own figures come from structures that the learned potential PET-OMat relaxed and DFT didn't. The potential was trained on PBE, and has no notion of charge.", "The search follows a limited number of forms and hops, and can miss a lower path.", "Fixed settings of the search for hops, unless a run says otherwise: BFGS relaxes the defect's forms to 0.015 eV/Å or for 150 steps, whichever comes first. Each hop is first relaxed halfway along, in up to 5 of the roomiest ways past the atoms in between. Only hops that may bear on a barrier, and a few more, get a band, by one of those ways. Another way gets one only if its middle lies below that band's top, so a lower way can be missed. A band starts with 5 to 9 images between its ends, and has springs of 1 eV/Å² and the improved tangent. FIRE moves it to 0.3 eV/Å or for 25 steps, and then, with its top image climbing and looser limits for the others, to 0.04 eV/Å or for 80 steps. A band that passes a resting place is split there. A top image that hasn't settled is then moved on its own, by BFGS. A hop is given up if its ends relax to other places, if over 0.12 eV/Å is left on its top image, or if an atom jumps over 2.2 Å between images. In a larger cell BFGS relaxes each form and saddle to 0.01 eV/Å or for 110 steps, with a saddle kept from moving along its band. Any band still running 120 minutes into the search is stopped, and so is any relaxation at 180 minutes.", "Fixed settings of DFT's correction of a hop: it takes up to 10 quasi-Newton steps, which start from the potential's force constants and move no atom over 0.2 Å. They end once the next is predicted to change the energy by under 0.02 eV, or 0.06 after the last that is allowed, and that change is added. A saddle whose first forces reach 0.15 eV/Å (rms) is also tested by a step off it, if any step is left.", "The remaining notes are on the crystal's structure and ground state.", "In our tests on oxides of divalent Mn or Ni, the gap in r²SCAN with a U was mostly too narrow, by up to 1.8 eV.", "r²SCAN+U can choose the wrong magnetic order, or give one to a crystal that really has none."], "caution": "Some of these results are doubtful; see the notes after them.", "values": {"barrier_in_all_three_directions_eV": 1.3, "hops_calculated_in_DFT": [{"between": "two O sites", "length_Å": 2.93, "saddle_above_the_lowest_form_eV": 1.3}], "neighbours_of_the_moving_ion": {"at_the_limiting_saddle": "1 Ni at 1.97 Å and 2 Ti at 1.98 to 2.30 Å", "nearest_other_atom_there": "O at 2.51 Å", "nearest_Ni_there_had_they_not_moved": "1.90 Å", "nearest_Ni_when_it_is_on_its_lattice_site": "2 at 2.05 to 2.11 Å"}, "by_the_learned_potential_alone": {"barrier_in_all_three_directions_without_size_correction_eV": 1.23, "energies_along_the_limiting_hop_without_size_correction_eV": [0.0, 0.44, 1.02, 1.23, 0.93, 0.36, 0.01], "limiting_hop_bows_by_Å": 0.5}}, "structure": {"cell": {"a": 5.042, "c": 13.798}, "sites": [["Ni", "6c", 0, 0, 0.1496], ["Ti", "6c", 0, 0, 0.356], ["O", "18f", 0.0157, 0.7015, 0.2533]], "relaxed_in": "r²SCAN+U (U = 2.4 eV on Ni and 1.4 eV on Ti)", "starting_structure": "a measured one from the Crystallography Open Database"}, "ground_state": {"method": "r²SCAN+U", "program": "dft", "energy_above_hull_meV_per_atom": 0, "magnetic_order": "antiferromagnetic"}, "notes_on_the_results": {"notes": ["The path also needs 1 other kind of hop, with a lower saddle, which this calculation left to the potential.", "The barrier isn't corrected for the strain between the defect and its periodic copies, which is often worth 0.1 eV. The potential's correction, from a cell of 320 atoms (14.8 Å), wasn't applied, since its energies shift there against each other by up to 0.20 eV, which for an anion's vacancy may come from a change of its charge in the potential, and not from strain. By a sum over point charges, the charge's interaction with its copies makes the barrier too high by about 0.5 eV divided by the static permittivity, which wasn't calculated.", "The supercell's net moment is 0.0 μB with the vacancy at rest, and 0.0 at the saddle. Each was started from one pattern of spins, and other states of the spins or orbitals, which weren't searched, could shift the barrier.", "On the potential's vacancy and saddle, r²SCAN+U found forces of 0.09 eV/Å (rms). Relaxing them in r²SCAN+U moved atoms by up to 0.07 Å. That took 1 step for the vacancy and 1 step for the saddle.", "Of 11 candidate hops, the potential has a finished band for 6. With no correction for the cell's size, it has the limiting hop's top at 1.23 eV. The lowest hops that this calculation left to the potential are one of 2.63 Å, with its top at 0.94 eV; one of 2.68 Å along ⟨1 −1 0⟩, at 1.04 eV; one of 2.85 Å, at 1.35 eV. Those with no finished band include one of 2.93 Å, whose roughly relaxed middle lies at 3.01 eV.", "The easiest path, which crosses the crystal in the ab plane, takes 0.95 eV, by a calculation that rests partly on structures which only the potential relaxed.", "To the potential this lattice is squeezed, with a mean pressure of 4.4 GPa, which can shift its own values. PET-OMat learned the oxides and fluorides of Ni with a Hubbard U. PET-OMat takes no spins as input, and learned mostly from parallel ones.", "In the supercell the potential has 1.04 eV for the saddle that limits its own easiest path, and on the same structures, with no atom moved, a second potential, MACE-MPA-0, has 1.07 eV."]}, "run_times": {"this_property": ["The learned potential PET-OMat, relaxations and nudged elastic bands for a vacancy's hops, then single points of the smaller cell in MACE-MPA-0 (79 atoms, at least 6 paths, minima and saddles relaxed again with 319 atoms): 4.3 min on 16 vCPUs (AMD EPYC).", "The learned potential PET-OMat, finite-difference Hessian to precondition DFT's steps, 2 runs (79 atoms): 40 to 48 s each on 4 vCPUs (AMD EPYC).", "r²SCAN+U single point, 4 runs (79 atoms, 1 k-point, spin-polarised, charged cell): 60 to 77 s each on 4 vCPUs (AMD EPYC), summing to 4.7 min.", "Together these used 93 vCPU-minutes."]}}